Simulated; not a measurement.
{"conductor": "Ir (fcc)", "boundary": "Σ37 (610)[001] symmetric tilt boundary", "disorientation_deg": 18.9, "series": ["The resistance of grain boundaries in Ir (fcc): symmetric tilt about [001]", "The resistance of the Σ37 (610)[001] symmetric tilt boundary in cubic conductors"], "method": "Landauer transmission at zero bias between two semi-infinite perfect crystals, from plane-wave PAW DFT in our DFT code, in r²SCAN, PBEsol, LAK (the meta-GGA of Lebeda, Aschebrock and Kümmel) and PBEsol+SOC (with spin–orbit coupling), all on one structure. The junction's potential comes from a slab of 150 atoms, with about 15 Å or more of each crystal, k-points that span 38 Å or more, a Gaussian smearing of 0.1 eV and no search for lower electronic states. The program then solved that slab again with Fermi–Dirac occupations at 300 K, on k-points that it chose for an error of 1% in the resistance (253 inequivalent ones in r²SCAN, where the table of runs counts the first run's). Each crystal's potential comes from a bulk run of its own. The plane waves fade out smoothly around 570 eV in r²SCAN, 330 eV in PBEsol, 570 eV in LAK and 330 eV in PBEsol+SOC. The conductance per area, G, is averaged over the electrons' energies at 300 K, with the atoms at rest, and is summed over 280 inequivalent k-points in r²SCAN, which the program refined. With G₁ and G₂ the perfect crystals' ballistic conductances, the specific resistance is 1/G − (1/G₁ + 1/G₂)/2, a formula that takes the arriving electrons' directions to be randomised. 1 fΩ m² is 10⁻¹⁵ Ω m².", "structure_found_by": "The clean boundary is flat, ordered and at 0 K. 584 trials on interatomic potentials, ranked by the learned potential PET-MAD, proposed its forms. r²SCAN relaxed the best in a periodic bicrystal, whose boundaries are about 12 Å apart, and this is the lowest that ended soundly, or the simplest that ties with it. It was then set between two perfect crystals at r²SCAN's lattice, which were held at the offset of that bicrystal's grains, and r²SCAN relaxed the 18 Å between them again, in a slab with about 7 Å or more of each.", "tests": "On 15 ordered grain boundaries in 11 conductors, 25 Å of each crystal in the slab changed the resistance by at most 0.5%. Relaxing a region about 10 Å thicker around each of those boundaries changed its resistance by at most 2%. As a second code, SIESTA with TBtrans repeated 200 of our smaller ordered boundaries in PBEsol, on the same structures and by the same formula. Of those, 95 had a guest, and 183 were drawn at random. It gave no result on 2 more. Our DFT code's whole resistance differed from SIESTA's by a median 1.3%, and by at most 20%.", "lab_check": "This method missed its lab check. As a share of what measured polycrystals show for each boundary crossed, which is itself uncertain by up to twofold, the median resistance of clean coincidence boundaries was about 90% in Al, 20% in Cu and 20% in Ni. Against less certain measurements it was about 50% in Au and 80% in Mo. Aluminium's coherent twin resisted 9 times as much as in its one measurement, in each of two programs. Earlier studies by this method missed too, as real boundaries in bulk metals resisted more than the calculated ones.", "doubts": ["Some of these results are doubtful; see the notes after them."], "results": {"r²SCAN": {"specific_resistance_fOhm_m2": 0.482, "conductance_per_fOhm_m2": 1.027, "perfect_crystal's_ballistic_conductance_per_fOhm_m2": 2.03, "percent_of_channels_reflected": 49.5, "program's_estimate_of_the_k_sum's_error_in_the_conductance_percent": 0.7}, "PBEsol": {"specific_resistance_fOhm_m2": 0.475, "conductance_per_fOhm_m2": 1.038, "perfect_crystal's_ballistic_conductance_per_fOhm_m2": 2.05, "percent_of_channels_reflected": 49.3, "program's_estimate_of_the_k_sum's_error_in_the_conductance_percent": 0.7}, "LAK": {"specific_resistance_fOhm_m2": 0.505, "conductance_per_fOhm_m2": 0.9954, "perfect_crystal's_ballistic_conductance_per_fOhm_m2": 2.0, "percent_of_channels_reflected": 50.2, "program's_estimate_of_the_k_sum's_error_in_the_conductance_percent": 0.7}, "PBEsol+SOC": {"specific_resistance_fOhm_m2": 0.51, "conductance_per_fOhm_m2": 0.9731, "perfect_crystal's_ballistic_conductance_per_fOhm_m2": 1.93, "percent_of_channels_reflected": 49.6, "program's_estimate_of_the_k_sum's_error_in_the_conductance_percent": 0.9}}, "range_across_methods_as_percent_of_their_mean": 7.1, "resistivity_that_one_such_boundary_across_a_line_every_10_nm_would_add_uOhm_cm": {"r²SCAN": 4.82, "PBEsol": 4.75, "LAK": 5.05, "PBEsol+SOC": 5.1}, "copper_calculated_likewise": {"boundary": "Σ37 (610)[001] symmetric tilt boundary", "specific_resistance_fOhm_m2": {"r²SCAN": 0.0933, "PBEsol": 0.0928, "LAK": 0.0967}, "this_boundary's_over_that": {"r²SCAN": 5.2, "PBEsol": 5.1, "LAK": 5.2}}, "the_boundary": {"about": "In r²SCAN, for the clean boundary in the periodic bicrystal. A bond joins atoms within 3.28 Å. An atom is disturbed if its neighbours lie, as a root mean square, over a tenth of the shortest bond from their places in either grain.", "lattice_constants_A": [3.845, 3.845, 3.845], "energy_J_m2": 1.894, "excess_volume_A3_per_A2": 0.37, "repeat's_area_A2": 45.0, "the_boundary's_plane_is": "no mirror or glide plane", "disturbed_atoms_per_nm2": 28.9, "net_bonds_missing_per_nm2": 22.2, "shortest_distances_A": {"bicrystal": {"Ir–Ir": 2.35}, "bulk": {"Ir–Ir": 2.72}}}, "its_electrons": {"method": "r²SCAN", "percent_reflected_at_0.15_eV_below_the_Fermi_level_at_it_and_0.15_eV_above": [50, 49, 49], "least_and_most_Bader_charge_e": {"between_the_crystals": {"Ir": [-0.05, 0.04]}, "in_the_lower_crystal": {"Ir": 0.0}}}, "structure": {"repeat_in_the_plane_A": [[3.845, 0.0, 0.0], [1.9225, 11.694, 0.0]], "lower_crystal": {"fills_the_heights_below_A": 3.469, "vectors_A": [[-3.845, 0.0, 0.0], [-1.9225, -11.694, 0.0], [-1.9225, -1.8963, 0.3161]], "atoms_A": [["Ir", 3.845, 4.933, 6.156]]}, "atoms_between_A": [["Ir", 1.922, 8.411, 3.632], ["Ir", 3.845, 6.514, 3.953], ["Ir", 1.922, 4.622, 4.271], ["Ir", 3.845, 2.728, 4.563], ["Ir", 1.922, 0.822, 4.88], ["Ir", 1.922, 10.607, 5.208], ["Ir", 3.845, 8.71, 5.523], ["Ir", 1.922, 6.829, 5.848], ["Ir", 3.845, 4.936, 6.192], ["Ir", 1.922, 3.038, 6.466], ["Ir", 3.845, 1.15, 6.738], ["Ir", 3.845, 10.928, 7.097], ["Ir", 1.922, 9.01, 7.421], ["Ir", 3.845, 7.129, 7.775], ["Ir", 1.922, 5.281, 8.096], ["Ir", 3.845, 3.386, 8.372], ["Ir", 1.922, 1.463, 8.628], ["Ir", 1.922, 11.271, 8.943], ["Ir", 3.845, 9.329, 9.302], ["Ir", 1.922, 7.429, 9.749], ["Ir", 3.845, 5.589, 10.095], ["Ir", 1.922, 3.711, 10.249], ["Ir", 3.845, 1.749, 10.468], ["Ir", 3.845, 11.518, 10.824], ["Ir", 1.922, 9.693, 11.008], ["Ir", 3.845, 7.807, 11.642], ["Ir", 1.922, 2.011, 12.185], ["Ir", 3.845, 3.851, 12.2], ["Ir", 1.922, 5.849, 12.305], ["Ir", 1.922, 9.513, 13.353], ["Ir", 3.845, 11.439, 13.526], ["Ir", 3.845, 1.669, 13.894], ["Ir", 1.922, 3.676, 14.139], ["Ir", 3.845, 5.568, 14.272], ["Ir", 1.922, 7.356, 14.712], ["Ir", 3.845, 9.268, 15.08], ["Ir", 1.922, 11.183, 15.391], ["Ir", 1.922, 1.396, 15.731], ["Ir", 3.845, 3.313, 16.001], ["Ir", 1.922, 5.201, 16.31], ["Ir", 3.845, 7.064, 16.592], ["Ir", 1.922, 8.954, 16.957], ["Ir", 3.845, 10.863, 17.278], ["Ir", 3.845, 1.089, 17.607], ["Ir", 1.922, 2.962, 17.911], ["Ir", 3.845, 4.859, 18.198], ["Ir", 1.922, 6.762, 18.517], ["Ir", 3.845, 8.649, 18.853], ["Ir", 1.922, 10.55, 19.166], ["Ir", 1.922, 0.742, 19.477], ["Ir", 3.845, 2.655, 19.808], ["Ir", 1.922, 4.55, 20.104], ["Ir", 3.845, 6.438, 20.43], ["Ir", 1.922, 8.337, 20.741], ["Ir", 3.845, 10.235, 21.053], ["Ir", 3.845, 0.443, 21.373]], "upper_crystal": {"fills_the_heights_above_A": 21.534, "vectors_A": [[3.845, 0.0, 0.0], [1.9225, 11.694, 0.0], [1.9225, 1.8963, 0.3161]], "atoms_A": [["Ir", 1.922, 6.761, 18.532]]}}, "notes_on_the_results": {"doubts": ["In PBEsol+SOC: the program didn't reach its target for the k-points.", "In the transmission's longer slab r²SCAN leaves a force of 0.13 eV/Å on a relaxed atom."]}, "run_times": ["r²SCAN relaxation between two leads, in our DFT code (100 atoms): 17 s on one H200.", "r²SCAN transmission in our DFT code (150 atoms): 4,253 s on one H200.", "PBEsol transmission in our DFT code (150 atoms): 562 s on one H200.", "LAK transmission in our DFT code (150 atoms): 4,405 s on one H200.", "PBEsol+SOC transmission in our DFT code (150 atoms): 1,027 s on one H200."]}